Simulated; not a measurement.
{"formula": "Rb4CdV5O15Cl", "space_group": "P4", "property": "piezoelectric response", "method": {"name": "r²SCAN, from the Berry phases and stresses of strained cells, the Born charges and the vibrations at Γ, at 0 K", "program": "dft", "known_error": "In our tests of r²SCAN on three crystals like wurtzite, d₃₃ was 2 to 20% from the measured one, and a soft crystal's coefficients, or those whose electrons' and atoms' parts largely cancel, can be much further off."}, "notes": ["The coefficients are the independent ones of one domain, in Voigt's notation, with x along a and y in the plane of a and b. e is for a held strain, and d for a free crystal. Both change sign in the inverted crystal.", "The remaining notes are on the crystal's structure and ground state.", "In our tests on thirteen oxides of pentavalent V, the gap in r²SCAN was from 13% narrower than the measured one to 30% wider, and more often wider."], "values": {"largest_longitudinal_e_C_per_m2": 0.54, "largest_longitudinal_d_pC_per_N": 26.1, "largest_shear_d_pC_per_N": 23.2, "size_of_hydrostatic_d_pC_per_N": 17.1, "largest_longitudinal_g_mV_m_per_N": 352, "largest_thickness_coupling_k2_percent": 14.2, "largest_shear_thickness_coupling_k2_percent": 10.4, "largest_clamped_film_e31f_C_per_m2": 0.51, "largest_harvesting_figure_GPa": 3.8, "e_C_per_m2": {"e14": -0.09, "e15": -0.05, "e31": 0.05, "e33": -0.54}, "d_pC_per_N": {"d14": -5.6, "d15": -2.9, "d31": 4.5, "d33": -26.1}, "elastic_constants_GPa": {"C11": 107, "C12": 50.0, "C13": 25.2, "C33": 29.3, "C44": 16.0, "C66": 29.6, "C16": 1.2}}, "structure": {"cell": {"a": 9.14, "c": 5.579}, "sites": [["Rb", "4d", 0.164, 0.325, 0], ["Cd", "1a", 0, 0, 0.5659], ["V", "1b", 0.5, 0.5, 0.5464], ["V", "4d", 0.1426, 0.6175, 0.5212], ["O", "1b", 0.5, 0.5, 0.2626], ["O", "2c", 0, 0.5, 0.6338], ["O", "4d", 0.1135, 0.7865, 0.624], ["O", "4d", 0.1415, 0.6155, 0.2285], ["O", "4d", 0.3097, 0.5529, 0.6354], ["Cl", "1a", 0, 0, 0.1016]], "relaxed_in": "r²SCAN", "starting_structure": "a measured one from the Crystallography Open Database"}, "ground_state": {"method": "r²SCAN", "program": "dft", "energy_above_hull_meV_per_atom": 0, "magnetic_order": "none"}, "notes_on_the_results": {"notes": ["The longitudinal e is largest in size along c, at −0.54 C/m². Of that, +0.37 comes from the electrons with the atoms held, and −0.91 from the atoms' shifts.", "A plate's most nearly longitudinal thickness vibration has a coupling k² of up to 14.2%, with the plate's normal along c. Along it, the static permittivity with the cell held is 6.7, and the stiffness against stretching is 29 GPa. A shear thickness vibration's k² is up to 10.4%, with the normal along (x, y, z) = (0.45, 0.00, 0.89). Its motion is along (x, y, z) = (−0.66, 0.00, 0.75), with an e of 0.33 C/m² in size and a stiffness at zero field of 13.5 GPa. The static permittivity along that normal is 7.9.", "In a film that its substrate holds in the plane, the transverse coefficient e₃₁,f, which is the charge on its faces for a stretch in the plane, is up to 0.51 C/m² in size, with the film's normal along c. With that normal, e₃₁,f is +0.51 C/m² for any stretch in the plane. Of the +0.51, −0.54 comes from the electrons with the atoms held, and +1.05 from the atoms' shifts. The harvesting figure e₃₁,f²/ε is up to 3.8 GPa, with the normal along c, where the film's relative permittivity is 7.8.", "In size, the largest longitudinal d is 26.1 pC/N, along c. The largest voltage coefficient g of a plate with electrodes on its faces, which is d over the free crystal's permittivity, both along its normal, is 352 mV m/N, along c. The largest shear coefficient of any cut is 23.2 pC/N in size, with the field along any direction 36° from c, and the shear in a plane that contains the field. The hydrostatic coefficient, which is the polarisation that an equal pressure on all sides gives, is 17.1 pC/N in size. For a field along the polar axis, in whichever sense gives the larger result, the least of the three principal strain coefficients is −4.5 pC/N."]}, "run_times": {"this_property": ["r²SCAN DFPT Γ-point phonons, permittivity and Born charges with their ground state (26 atoms, 45 k-points, further k-points of its own for the field's response): 2.8 min on 16 vCPUs (Intel Xeon).", "r²SCAN single point with Berry-phase polarisation (26 atoms, 45 k-points): 32 s on 4 vCPUs (Intel Xeon).", "r²SCAN single point with Berry-phase polarisation, 4 runs (26 atoms, 45 k-points): 22 to 41 s each on 16 vCPUs (Intel Xeon), summing to 2.0 min.", "Together these used 79 vCPU-minutes."]}}